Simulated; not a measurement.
{"subject": "a clean grain boundary", "material": "Ir (fcc)", "boundary": "Σ59 (553)[1-10] symmetric tilt boundary", "method": "Plane-wave PAW DFT in our DFT code, at 0 K, without vibrations or spin–orbit coupling. The cell is a periodic bicrystal of 48 atoms, with two equivalent boundaries about 12 Å apart. r²SCAN relaxed its atoms (to 0.01 eV/Å, from a shaken start in place of the program's test for saddles) and its third vector, with the other two held at r²SCAN's bulk lattice. The boundary's energy is the bicrystal's excess over the perfect crystal, on the same k-points in the plane. The work of separation is the energy to part one boundary into two faces in the same repeat, so it has no plastic work and no larger reconstruction. The faces are as the cut leaves them, and may keep part of the boundary. r²SCAN relaxed the faces on a coarser mesh, and their energy is on the bicrystal's. The values in PBEsol and RPBE are single points on r²SCAN's structures, scaled evenly to each method's own bulk volume. The bicrystal's mesh has 126 k-points, a Gaussian smearing of 0.15 eV is extrapolated to none, and the smooth cutoff's middle is 570 eV in r²SCAN, 450 eV in PBEsol and 450 eV in RPBE. The search for lower electronic states was on for these energies.", "search": "Potentials only proposed the structures. 1,095 trials, many with annealing, varied the grains' slide and the boundary's number of atoms, in repeats of up to 2 coincidence cells. Most ran on the learned potential NEP89, and the learned potential PET-MAD ranked the best. The first two searches, which were independent, ended on the same energy. r²SCAN relaxed 3 candidates, and this is the lowest that ended soundly, or the simplest within 0.003 J/m² plus 0.7% of it. The cut is the weakest that the potential found among 35 flat and wavy ones.", "lab_check": "This sort missed its lab check, of clean boundaries in metals. The median of three of our higher-energy boundaries stood for a polycrystal. The energies were measured hot, and ours are at 0 K. Works of separation are unchecked.", "our_tests": "These are of samples from all our crystals. Of 62 boundaries searched again, about three times as long and from other seeds, 4 fell by 3 to 5% in energy and no other by over 1%. In 30, grains 1.7 times as thick changed the energy by 1.3% on average (at most 6.5%), and the excess volume by 0.03 Å (10% of its mean). Relaxing 13 again, with no symmetry and the program's own tolerances and test for saddles, left 12 within 0.5%, while one grain of the other transformed. On six, VASP's r²SCAN was within 3% of our DFT code's in the work of separation, and in the energy within 4%, or 0.003 J/m² for a twin of 0.02.", "geometry": {"relation": "The upper grain is the lower one turned by 180° about the boundary's normal.", "disorientation_deg": 46.0, "lower_grain's_directions": {"x": "[1-10]", "y": "[3 3 -10]"}, "r²SCAN_lattice_constants_A": [3.845, 3.845, 3.845], "in_series": ["symmetric tilt about [1-10], at 134.0° (the tilt angle, which is 0° on (001))"]}, "boundary_energy_J_m2": {"r²SCAN": 1.549, "PBEsol": 1.669, "RPBE": 1.407}, "work_of_separation_J_m2": {"r²SCAN": 4.05, "PBEsol": 4.32, "RPBE": 3.24}, "agreement": "The methods agree on the sign of the boundary's energy, and span 17% of r²SCAN's value. The methods agree on the sign of the work of separation, and span 27% of r²SCAN's value.", "r²SCAN_form": {"about": "A bond joins atoms within 3.28 Å. An atom is disturbed if its nearest shells, of twelve or more atoms, lie, as a root mean square, over a tenth of the shortest bond from their places in either grain. A hole's radius is the distance from its middle to the nearest nucleus. Counts are for one boundary.", "excess_volume_A3_per_A2": 0.3, "repeat_in_coincidence_cells": 1, "repeat's_area_A2": 28.4, "the_boundary's_plane_is": "no mirror or glide plane", "disturbed_atoms_per_nm2": 35.2, "net_bonds_missing_per_nm2": 17.6, "bonds_cut_in_separation_per_nm2": 35.2, "shortest_distances_A": {"bicrystal": {"Ir–Ir": 2.52}, "bulk": {"Ir–Ir": 2.72}}, "roomiest_hole's_radius_A": {"bicrystal": 2.18, "bulk": 1.92}}, "r²SCAN_sites": {"about": "The 11 most disturbed of the boundary's unlike sites, and then the bulk's.", "columns": ["element", "height_over_the_boundary_A", "in_each_repeat", "bonds", "shortest_bond_A", "mean_bond_A", "voronoi_volume_A3", "bader_charge_e"], "rows": [["Ir", 0.66, 1, 10, 2.55, 2.64, 14.1, -0.02], ["Ir", -1.74, 1, 11, 2.69, 2.76, 15.8, 0.0], ["Ir", -1.5, 1, 12, 2.58, 2.71, 14.0, -0.04], ["Ir", 1.82, 1, 12, 2.7, 2.78, 15.4, -0.04], ["Ir", -0.42, 1, 10, 2.52, 2.67, 14.9, -0.01], ["Ir", 1.44, 1, 10, 2.52, 2.69, 15.5, -0.01], ["Ir", -0.92, 1, 11, 2.56, 2.73, 15.3, 0.02], ["Ir", 0.73, 1, 12, 2.67, 2.79, 15.6, 0.01], ["Ir", 2.52, 1, 11, 2.63, 2.69, 14.7, -0.02], ["Ir", -2.33, 1, 11, 2.68, 2.71, 15.1, 0.0], ["Ir", 2.97, 1, 12, 2.55, 2.73, 14.4, 0.0], ["Ir", "bulk", null, 12, 2.72, 2.72, 14.2, 0.0]]}, "r²SCAN_other_forms": [{"repeat_in_coincidence_cells": 1, "boundary_energy_J_m2": 1.642, "excess_volume_A3_per_A2": 0.34}, {"repeat_in_coincidence_cells": 1, "boundary_energy_J_m2": 1.844, "excess_volume_A3_per_A2": 0.32}], "r²SCAN_structure": {"about": "The relaxed bicrystal, in Cartesian Å. One boundary lies at z = 12.31, and the other at about 0.", "cell": [[2.719, 0.0, 0.0], [1.359, 10.442, 0.0], [0.0, 0.0, 24.62]], "atoms": ["Ir 2.04 1.78 0.66", "Ir 0.68 4.13 0.73", "Ir 2.04 6.31 1.44", "Ir 3.40 8.73 1.82", "Ir 0.68 0.51 2.52", "Ir 2.04 2.86 2.97", "Ir 0.68 5.12 3.40", "Ir 2.04 7.43 3.89", "Ir 3.40 9.69 4.45", "Ir 0.68 1.62 4.96", "Ir 2.04 3.92 5.47", "Ir 3.40 6.19 5.90", "Ir 2.04 8.46 6.45", "Ir 2.04 0.34 6.90", "Ir 0.68 2.66 7.44", "Ir 2.04 4.96 7.98", "Ir 3.40 7.22 8.44", "Ir 2.04 9.57 8.89", "Ir 2.04 1.42 9.41", "Ir 0.68 3.72 9.98", "Ir 2.04 5.96 10.57", "Ir 3.40 8.30 10.81", "Ir 0.68 0.23 11.39", "Ir 2.04 2.43 11.89", "Ir 2.04 8.66 12.97", "Ir 3.40 6.32 13.04", "Ir 2.04 4.13 13.75", "Ir 0.68 1.72 14.13", "Ir 3.40 9.94 14.83", "Ir 2.04 7.58 15.28", "Ir 3.40 5.32 15.71", "Ir 2.04 3.01 16.20", "Ir 0.68 0.75 16.76", "Ir 3.40 8.83 17.27", "Ir 2.04 6.53 17.78", "Ir 0.68 4.25 18.21", "Ir 2.04 1.98 18.76", "Ir 2.04 10.10 19.21", "Ir 3.40 7.78 19.75", "Ir 2.04 5.48 20.29", "Ir 0.68 3.22 20.75", "Ir 2.04 0.87 21.20", "Ir 2.04 9.02 21.72", "Ir 3.40 6.72 22.29", "Ir 2.04 4.48 22.88", "Ir 0.68 2.14 23.12", "Ir 3.40 10.21 23.70", "Ir 2.04 8.02 24.20"]}, "run_times": ["search for the boundary's low forms, on the learned potential NEP89 (in LAMMPS) and the learned potential PET-MAD, 2 runs: 385 to 386 s each on 16 vCPUs (AMD EPYC).", "r²SCAN relaxation of the bulk, in our DFT code (1 atoms): 14 s on 16 vCPUs (AMD EPYC).", "r²SCAN relaxation of one form of the boundary, with single points of it and of the perfect crystal, in our DFT code, 3 runs (48 atoms): 203 to 245 s each on 16 vCPUs (AMD EPYC).", "r²SCAN single points of the bicrystal and the perfect crystal, in our DFT code, 3 runs (25 atoms): 883 to 928 s each on 16 vCPUs (AMD EPYC).", "search for the weakest cut, on the learned potential PET-MAD (48 atoms): 55 s on 16 vCPUs (AMD EPYC).", "r²SCAN relaxation and single point of the cleaved cell, in our DFT code (48 atoms): 729 s on 16 vCPUs (AMD EPYC).", "PBEsol relaxation of the bulk, in our DFT code (1 atoms): 16 s on 16 vCPUs (AMD EPYC).", "PBEsol single points of the bicrystal and the perfect crystal, in our DFT code (25 atoms): 325 s on 16 vCPUs (AMD EPYC).", "PBEsol single point of the cleaved cell, in our DFT code (48 atoms): 259 s on 16 vCPUs (AMD EPYC).", "RPBE relaxation of the bulk, in our DFT code (1 atoms): 12 s on 16 vCPUs (AMD EPYC).", "RPBE single points of the bicrystal and the perfect crystal, in our DFT code (25 atoms): 577 s on 16 vCPUs (AMD EPYC).", "RPBE single point of the cleaved cell, in our DFT code (48 atoms): 275 s on 16 vCPUs (AMD EPYC)."]}